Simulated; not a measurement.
{"formula": "Ba5Ta2O10", "space_group": "Cmc2_1", "property": "dielectric response", "method": {"name": "r²SCAN perturbation theory, at 0 K", "program": "dft"}, "notes": ["The indices and the reflectance, at normal incidence, hold well below the gap and above the vibrations, and the polarisability is by Clausius and Mossotti's relation. A single permittivity is a mean over directions, and the single index and the reflectance follow from the mean electronic permittivity. The principal indices are listed lowest first, and the birefringence is their spread.", "Tensors have x along a and y in the plane of a and b, and a Born tensor is that of the atom at its site's listed position, with a row for each direction of the field. An element's sites are numbered in the structure's order.", "The listed frequencies are harmonic, at Γ and transverse, with each degenerate set given once, and a negative one is imaginary. Stability away from Γ wasn't calculated.", "The values leave out spin–orbit coupling.", "The remaining notes are on the crystal's structure and ground state.", "In a wide-gap oxide of Ti, V, Nb, Ta, Mo or W, the gap in r²SCAN is typically 0 to 15% below the measured edge of absorption, by our tests."], "values": {"static_permittivity": null, "electronic_permittivity": 3.94, "ionic_permittivity": null, "refractive_index": 1.98, "principal_refractive_indices": [1.958, 1.977, 2.016], "birefringence": 0.058, "reflectance_below_the_gap": 0.109, "electronic_polarisability_Å3_per_formula_unit": 34.5, "static_permittivity_tensor": null, "electronic_permittivity_tensor": [[3.83, 0, 0], [0, 3.91, 0], [0, 0, 4.06]], "born_charges_e": [{"site": "Ba1", "mean": 2.71, "tensor": [[2.58, 0, 0], [0, 2.75, 0.2], [0, 0.26, 2.81]]}, {"site": "Ba2", "mean": 2.71, "tensor": [[2.61, 0, 0], [0, 2.7, -0.15], [0, -0.24, 2.82]]}, {"site": "Ba3", "mean": 2.97, "tensor": [[2.38, 0, 0], [0, 2.92, -0.1], [0, -0.23, 3.61]]}, {"site": "Ba4", "mean": 2.71, "tensor": [[2.95, 0, 0], [0, 2.9, -0.31], [0, -0.15, 2.29]]}, {"site": "Ba5", "mean": 2.97, "tensor": [[2.74, 0, 0], [0, 2.47, 0.06], [0, -0.17, 3.69]]}, {"site": "Ta1", "mean": 5.26, "tensor": [[5.13, 0, 0], [0, 4.85, -0.22], [0, -0.33, 5.8]]}, {"site": "Ta2", "mean": 5.32, "tensor": [[4.93, 0, 0], [0, 5.13, -0.19], [0, -0.24, 5.89]]}, {"site": "O1", "mean": -2.58, "tensor": [[-2.0, 0, 0], [0, -2.47, 0.06], [0, 0.1, -3.27]]}, {"site": "O2", "mean": -2.46, "tensor": [[-1.64, 0, 0], [0, -2.9, 0.07], [0, 0.12, -2.84]]}, {"site": "O3", "mean": -2.35, "tensor": [[-1.51, 0, 0], [0, -2.95, -1.1], [0, -0.99, -2.61]]}, {"site": "O4", "mean": -2.52, "tensor": [[-1.58, 0, 0], [0, -3.56, -0.92], [0, -1.03, -2.43]]}, {"site": "O5", "mean": -2.48, "tensor": [[-2.6, -0.51, -0.02], [-0.52, -1.92, 0.12], [0.03, 0.08, -2.93]]}, {"site": "O6", "mean": -2.47, "tensor": [[-2.86, 0.83, -0.85], [0.74, -2.14, 0.44], [-0.87, 0.58, -2.42]]}, {"site": "O7", "mean": -2.41, "tensor": [[-2.84, 0.55, 0.93], [0.57, -1.86, -0.6], [0.94, -0.53, -2.54]]}], "infrared_active_frequencies_cm-1": [-69, -17, 36, 43, 54, 63, 65, 66, 69, 73, 79, 83, 85, 91, 91, 95, 98, 102, 104, 106, 108, 109, 109, 114, 117, 118, 119, 122, 123, 124, 129, 134, 157, 160, 175, 175, 177, 187, 189, 191, 227, 231, 243, 244, 275, 289, 297, 304, 305, 322, 324, 330, 340, 342, 353, 354, 380, 384, 421, 426, 430, 430, 460, 461, 461, 525, 579, 580, 587, 603, 607, 616, 622, 637, 640, 766, 787, 798, 802], "permittivity_that_each_adds": null, "other_optical_frequencies_cm-1": [-74, -27, 38, 49, 80, 86, 106, 109, 122, 135, 155, 172, 188, 289, 298, 330, 427, 461, 607, 622], "highest_polar_longitudinal_frequency_cm-1": 802}, "structure": {"cell": {"a": 6.058, "b": 10.594, "c": 18.192}, "sites": [["Ba", "4a", 0, -0.0014, 0], ["Ba", "4a", 0, 0.0067, 0.2686], ["Ba", "4a", 0, 0.3138, 0.1122], ["Ba", "4a", 0, 0.3256, 0.8854], ["Ba", "4a", 0, 0.3442, 0.6567], ["Ta", "4a", 0, 0.3328, 0.4637], ["Ta", "4a", 0, 0.3434, 0.3033], ["O", "4a", 0, 0.0718, 0.1334], ["O", "4a", 0, 0.1941, 0.3734], ["O", "4a", 0, 0.475, 0.5259], ["O", "4a", 0, 0.4863, 0.7651], ["O", "8b", 0.2198, 0.4078, 0.3882], ["O", "8b", 0.2299, 0.2368, 0.5094], ["O", "8b", 0.2389, 0.2851, 0.2451]], "relaxed_in": "r²SCAN", "starting_structure": "a guess, made by putting other elements into another crystal's structure, and relaxing or resizing it with learned potentials"}, "ground_state": {"method": "r²SCAN", "program": "dft", "energy_above_hull_meV_per_atom": 5, "magnetic_order": "none"}, "notes_on_the_results": {"notes": ["The static permittivity is too unsure to count as a result. A vibration at Γ is imaginary, at 74i cm⁻¹, so in r²SCAN the crystal would distort, unless zero-point motion or heat holds it. The ions' response holds only at a minimum. Moving the atoms along the vibration at 74i cm⁻¹ would lower the space group to P2_1. From the electrons and the real vibrations alone, the static permittivity would be 19.4 along a, 23.2 along b and 19.2 along c, with a mean of 20.6. That leaves out a polar vibration that came out imaginary or at zero, so a real crystal's value may be far higher for a field along that vibration's dipole.", "The lowest optical vibration's kinetic energy is 60% O and 38% Ba, and the highest one's 97% O.", "By site, the lowest vibration's kinetic energy is 49% O1 and 34% Ba5."], "on_the_method": {"known_error": "In our tests against measurements, in r²SCAN, electronic permittivities under 5, in transition metals' compounds, were typically 10% off (4 crystals)."}}, "run_times": {"this_property": ["r²SCAN DFPT Γ-point phonons, permittivity and Born charges with their ground state (34 atoms, 24 k-points, further k-points of its own for the field's response): 2.8 min on 16 vCPUs (AMD EPYC)."]}}